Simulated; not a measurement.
{"title": "Selective deposition: H₂ [hydrogen] on what Ru(EtCp)(NC₄H₄) [(ethylcyclopentadienyl)(pyrrolyl)ruthenium] leaves on amorphous Si₃N₄ with 4.3 NH₂ and 4.3 NH per nm²", "notation": "A star marks what is bound to the surface. EtCp is ethylcyclopentadienyl and NC₄H₄ is pyrrolyl. Where an atom is called the face's, it may be the fragment's.", "series": [{"series": "Selective deposition: H₂ [hydrogen] on what Ru(EtCp)(NC₄H₄) [(ethylcyclopentadienyl)(pyrrolyl)ruthenium] leaves on each surface", "what_changes": "the surface"}, {"series": "Selective deposition: H₂ [hydrogen] on what each precursor leaves on amorphous Si₃N₄ with 4.3 NH₂ and 4.3 NH per nm²", "what_changes": "the precursor"}, {"series": "Selective deposition: each co-reactant on what Ru(EtCp)(NC₄H₄) [(ethylcyclopentadienyl)(pyrrolyl)ruthenium] leaves on amorphous Si₃N₄ with 4.3 NH₂ and 4.3 NH per nm²", "what_changes": "the co-reactant"}], "method": {"slab": "The slab was cut from a glass that learned NEP potentials quenched from the melt, and that r²SCAN+rVV10 relaxed to zero stress. Its lower part is held, and the cut bonds there are capped with H. The learned PET-MAD-S 1.6 annealed both the glass and the slab's top, and r²SCAN+rVV10 then chose among several forms. It carries the product of the fastest first reaction that was found, N–H* + Ru(EtCp)(NC₄H₄) → N–Ru(EtCp)* + pyrrole. For this record DFT relaxed all but the 39 held atoms of the slab's 121 (RuSi₃₁C₇H₃₆N₄₆), in a periodic cell of 10.73 by 10.87 Å at 87° (1.16 nm²) that is 27.5 Å high.", "dft": "Plane-wave PAW DFT, with a cutoff of 510 eV (around which the plane waves fade out), the Γ point alone, Gaussian smearing of 0.01 eV and a dipole correction. Each gas is one molecule in a box, at the same cutoff. Structures were converged on r²SCAN+rVV10's own forces, to 0.03 eV/Å unless a doubt says otherwise, by our optimiser, in which a learned potential only chooses the next point. Each energy is then a single point with a search for lower electronic states, magnetic ones included. The values in HSE06-D3(BJ), optB88-vdW, rev-vdW-DF2 and ωB97M-V are such single points on r²SCAN+rVV10's structures, and not those methods' own minima or saddles.", "search_for_poses": "The bound state is the lowest unreacted one that the searches for reactions met, so only places near the reacting sites were tried.", "search_for_reactions": "The sorts of reaction were chosen by rule, from the molecule's groups and the face's sites. Each was searched with the potential PET-MAD (PET-MAD-S 1.6, learned from r²SCAN without spin), with D3(BJ) added, from many docked starts at a few sites of each kind, by climbing from half-made bonds and by driving them. A second search with a learned potential proposed further paths. DFT followed the likeliest paths of the likeliest sorts, going by their tops and by how firmly their products are held. A product is its own path's, and a lower one may lie at another site. A saddle has a negative curvature in DFT, and was followed down on both sides. No barrier was searched for between the gas, the bound state and a path's own start. A lower path, or another reaction altogether, may exist.", "warnings": "The optimiser's points go through the program's interface for dynamics, which can warn of a trajectory's energy whenever the search jumps to an unrelated structure. A real change of electronic state at a given structure shows against its single point, and is then listed as a doubt.", "states": "All of these are r²SCAN+rVV10's, unless a key names another method. An atom's number is its place in the cell, and a bonded neighbour is any atom within about 1.3 times the sum of the covalent radii, which at a saddle can be a mere contact. Energies count from the surface before the step, with any arriving gas far away. An imaginary wavenumber is from DFT's curvature along a direction that the optimiser's model gave, so its size is a lower limit. Atoms' moments are Hirshfeld's. A slab's gap and edges are those of the whole thin slab at its k-points, surface states and underside included, so they aren't the material's own. Where a molecule has no bound empty level, its LUMO is a state of its box. The dipole is the whole cell's, and is positive where its positive end is on top. Lists of vibrations hold the other atoms still, and so can give a smaller imaginary one. Positions are those of the molecule and the atoms that hold it, with the vacuum along +z."}, "known_errors": ["This method's transition states missed our check against measurements: r²SCAN+rVV10 put 18 of 19, mostly of small molecules on silicon and metals, lower against the gas than experiments do, and was off by 0.38 eV on average (76% of their mean size, or 3.7 decades in a rate at 250 °C), and rev-vdW-DF2 by 0.30 eV (59%). A second check judged r²SCAN+rVV10's mean errors by pass marks that we fixed beforehand. Its measurements are mostly of small molecules, and its desorptions mostly of weakly bound ones, near 200 K. The 55 free-energy barriers to desorption from metals were 22% off, mostly too high, which passes, but is no better than guessing one value for all (rev-vdW-DF2 was 30% off, mostly too low, and misses). Without Au and Ag r²SCAN+rVV10's error is 32%, which would miss. The 31 on bare oxides and graphite were 18% off, which passes (rev-vdW-DF2 was 29% off, and misses). The 20 prefactors of desorption were 1.5 decades off, mostly too high, which only just passes, but is no better than guessing one value for all. The 16 free-energy barriers to a first reaction on metals were 26% off, mostly too low, which misses (rev-vdW-DF2 was 26% off, mostly too low, and misses). The 14 free-energy barriers to a layer's decomposition on metals were 51% off, mostly too high, which misses, and is no better than guessing one value for all (rev-vdW-DF2 was 50% off, and misses). The worst was four times too high, in a perfect layer that left its fragments no free site, and 3 more layers gave no value. The 10 chances that a precursor reacts at a collision were 4.2 decades off, too high in 8, which misses, and is no better than guessing one value for all (rev-vdW-DF2 was 4.0 decades off, too high in 8, and misses). About half of those references are our estimates from the dose that saturates a face, whereas the calculation is for its best site. The 12 chances that H₂ or CH₄ reacts at a collision with a metal were 1.6 decades off, too high in 12, which passes (rev-vdW-DF2 was 1.0 decades off, too high in 10, and passes). The 43 full layers' densities were 27% off, which misses. On metals the outcome was right for 42 of 43 molecules that react on heating, and 18 of 27 that leave whole, which misses. Another 5 of its slowest cases hadn't ended. No rate was checked for a precursor of Mo, Ru or Hf, on a native oxide, or for any precursor on a layer.", "In r²SCAN+rVV10, 39 bound states moved by 0.02 eV on average (1% of the binding), and by 0.2 eV at most. The tops of 34 fastest reactions moved by 0.11 eV (11% of the barrier): four were lower by 0.1 to 0.5 eV, and three were higher, the worst by 0.8 and 1.2 eV. Once a slower reaction's top fell by 0.5 eV, which made it the fastest. Both searches share their potentials and their rules for sites, so they can miss the same path.", "Outside the rates, energies are electronic ones, extrapolated to no smearing, with no zero-point, thermal or entropy terms and no spin–orbit coupling. They hold for this slab and coverage, and the slab's size wasn't varied for this case.", "The face is one ideal slab, without steps, defects or impurities other than any that its description names, and it carries one such molecule in each cell.", "These are calculated steps on ideal slabs, and no forecast of whether or where a film grows, even where the methods agree. A rule that we built on such steps called 22 of 50 published cases of selective deposition rightly (44%), where always saying “no selectivity” gets 25.", "The Si₃N₄ slab isn't in its lowest form. The values here count from the slab as it was prepared, unless they say otherwise."], "doubts": ["This is one patch of 1.2 nm² of one glass, whose sites differ from each other and from other patches'. Its top has tetrahedra that share an edge, which may be unusually reactive.", "The fragment is taken as given. By r²SCAN+rVV10 at 250 °C and 10 Pa it forms at 10^-4.8 s⁻¹ for each site. That first reaction has doubts of its own.", "Some of these results are doubtful; see the notes after them."], "binding": {"value": {"quantity": "adsorption energy, which is negative where it binds. With its sign turned it's the barrier to desorption, if none lies in the way of adsorption", "eV": {"r²SCAN+rVV10": -0.23, "HSE06-D3(BJ)": -0.21, "optB88-vdW": -0.14, "rev-vdW-DF2": -0.16, "ωB97M-V": -0.19}, "agreement": "The slab's 5 methods with dispersion agree on the sign, and span 0.09 eV, or 39% of r²SCAN+rVV10's value."}, "held_by": "2 bonds between its H and the face's Ru", "shortest_distances_Å": {"its H to the face's Ru": 1.71}, "its_most_stretched_bond": "H–H, by 18%", "states": {"the surface alone": {"bonded_neighbours_Å": {"Ru105": "N99 1.97, N55 2.47, C106 2.09, C107 2.10, C112 2.13, C110 2.14, C111 2.20"}, "bader_charges_e": {"Ru105": 0.73}, "gap_eV": {"r²SCAN+rVV10": 2.47, "HSE06-D3(BJ)": 3.73}, "band_edges_from_the_vacuum_eV": {"r²SCAN+rVV10": {"highest_filled": -4.29, "lowest_empty": -1.81}, "HSE06-D3(BJ)": {"highest_filled": -5.02, "lowest_empty": -1.29}}, "dipole_e_Å": 0.33}, "the free molecule": {"bonded_neighbours_Å": {"H122": "H123 0.74", "H123": "H122 0.74"}, "bader_charges_e": {"H122": 0.0, "H123": 0.0}, "homo_lumo_gap_eV": {"r²SCAN+rVV10": 10.91, "HSE06-D3(BJ)": 11.49}}, "the bound molecule": {"bonded_neighbours_Å": {"Ru105": "H122 1.71, H123 1.77, N99 1.96, C110 2.14, C107 2.14, C111 2.14, C106 2.17, C112 2.21", "H122": "H123 0.87, Ru105 1.71", "H123": "H122 0.87, Ru105 1.77"}, "bader_charges_e": {"Ru105": 0.72, "H122": -0.01, "H123": -0.04, "sum over the atoms from the gas": -0.05}, "gap_eV": {"r²SCAN+rVV10": 2.21, "HSE06-D3(BJ)": 3.32}, "dipole_e_Å": 0.55}}, "vibrations": {"method": "r²SCAN+rVV10, harmonic, with imaginary wavenumbers written as negative", "moving_atoms": "H2", "zero_point_energy_less_the_reactants_eV": 0.15, "wavenumbers_per_cm": [2752, 1734, 1050, 587, 420, 335]}, "positions_Å": "Ru105 7.36 8.41 15.77; H122 8.94 9.05 15.66; H123 8.69 9.09 14.83"}, "reactions": [{"sort": "scission of its H–H bond across the fragment's bond to the face", "equation": "Ru(EtCp)* + H₂ → RuH(EtCp)* + H*, with that H on an atom that held the fragment", "outcome": "The path that DFT followed, whose products are given, has its saddle 0.11 eV higher in r²SCAN+rVV10. Another proposed top converged to a lower conformer of that saddle, at the same site or an equivalent one. It wasn't followed down, and is given as an approximate top.", "doubts": ["Some of these results are doubtful; see the notes after them."], "values": [{"quantity": "barrier, from the bound molecule to the approximate top", "eV": {"r²SCAN+rVV10": 0.92, "HSE06-D3(BJ)": 0.81, "optB88-vdW": 1.01, "rev-vdW-DF2": 0.98, "ωB97M-V": 0.87}, "agreement": "The slab's 5 methods with dispersion span 0.20 eV, or 22% of r²SCAN+rVV10's value."}, {"quantity": "energy of the approximate top, from the reactants apart", "eV": {"r²SCAN+rVV10": 0.69, "HSE06-D3(BJ)": 0.59, "optB88-vdW": 0.87, "rev-vdW-DF2": 0.82, "ωB97M-V": 0.68}, "agreement": "The slab's 5 methods with dispersion agree on the sign, and span 0.28 eV, or 41% of r²SCAN+rVV10's value."}, {"quantity": "reaction energy with all the products on the surface, from the reactants apart", "eV": {"r²SCAN+rVV10": -0.3, "HSE06-D3(BJ)": -0.38, "optB88-vdW": -0.14, "rev-vdW-DF2": -0.17, "ωB97M-V": -0.41}, "agreement": "The slab's 5 methods with dispersion agree on the sign, and span 0.27 eV, or 90% of r²SCAN+rVV10's value."}], "states": [{"state": "the approximate top", "lengths_Å": {"H123–N99": 1.5, "Ru105–H122": 1.75, "H122–H123": 0.96, "Ru105–N99": 2.16}, "bonded_neighbours_Å": {"N99": "H101 1.01, Si64 1.69, Ru105 2.16", "Ru105": "H122 1.75, H123 1.75, C106 2.12, C112 2.13, C107 2.16, C111 2.16, C110 2.19, N99 2.16, N67 2.39", "H122": "H123 0.96, Ru105 1.75", "H123": "H122 0.96, Ru105 1.75"}, "bader_charges_e": {"N99": -1.65, "Ru105": 0.73, "H122": -0.21, "H123": 0.23}, "gap_eV": {"r²SCAN+rVV10": 2.87, "HSE06-D3(BJ)": 3.98}, "dipole_e_Å": 0.32}, {"state": "the path's end", "is": "a minimum", "energy_eV": -0.3, "lengths_Å": {"H123–N99": 1.01, "Ru105–H122": 1.64, "H122–H123": 2.42, "Ru105–N99": 2.19}, "bonded_neighbours_Å": {"N99": "H123 1.01, H101 1.01, Si64 1.76, Ru105 2.19", "Ru105": "H122 1.64, C106 2.10, C112 2.13, C107 2.15, C111 2.16, C110 2.24, N99 2.19", "H122": "Ru105 1.64", "H123": "N99 1.01"}, "bader_charges_e": {"N99": -1.5, "Ru105": 0.6, "H122": -0.34, "H123": 0.4, "sum over the atoms from the gas": 0.06}, "gap_eV": {"r²SCAN+rVV10": 2.62, "HSE06-D3(BJ)": 3.44}, "dipole_e_Å": 0.15}], "vibrations_at_its_top": {"method": "r²SCAN+rVV10, harmonic, with imaginary wavenumbers written as negative", "moving_atoms": "H3N", "zero_point_energy_less_the_reactants_eV": 0.11, "wavenumbers_per_cm": [3534, 1957, 1837, 1141, 976, 951, 772, 647, 477, 428, 239, -780]}, "positions_Å": {"the approximate top": "Si64 7.89 7.51 12.59; N99 7.08 7.43 14.07; H101 7.59 6.88 14.74; Ru105 5.93 8.97 15.06; H122 4.84 7.60 14.95; H123 5.66 7.32 14.53", "the path's end": "Si64 7.90 7.44 12.54; N99 6.95 7.28 14.03; H101 7.03 6.36 14.44; Ru105 8.12 8.82 15.06; C106 7.73 9.05 17.11; C107 8.48 7.83 16.93; C110 9.77 8.16 16.42; C111 9.79 9.58 16.21; C112 8.57 10.14 16.68; H122 6.83 9.74 14.65; H123 5.98 7.55 14.06"}, "notes_on_the_results": {"doubts": ["Its saddle is DFT's version of a proposed path's top, and wasn't joined to the reactants and the product, so a higher one may lie on the way.", "The path's start lies 0.49 eV above the adsorbed complex. No path up to it was converged, so a higher saddle may lie there."]}}, {"sort": "transfer of its hydrogen to the fragment's EtCp", "equation": "Ru(EtCp)* + H₂ → RuH* + EtCpH", "reacting_bonds": {"where_the_path's_search_began": "at the grafted Ru, with the molecule's hydrogen going straight to the EtCp", "bonds_to_form": ["H123–C110", "Ru105–H122"], "bonds_to_break": ["H122–H123"], "bonds_free_to_break_or_stay": ["Ru105–C106", "Ru105–C107", "Ru105–C110", "Ru105–C111", "Ru105–C112"]}, "outcome": "Two saddles were found on the path. Another proposed path has a saddle 0.20 eV lower in r²SCAN+rVV10, but was passed over, as its product was poorer or its other stages higher or not found. The product has a lower form, which a learned potential found and DFT relaxed, and the way to it wasn't calculated. DFT relaxed another start at this site to a minimum with the by-product still adsorbed, and that gives the products on the surface. No way to it was joined.", "doubts": ["Some of these results are doubtful; see the notes after them."], "values": [{"quantity": "barrier, from the bound molecule to the highest saddle", "eV": {"r²SCAN+rVV10": 0.89, "HSE06-D3(BJ)": 0.99, "optB88-vdW": 0.9, "rev-vdW-DF2": 0.89, "ωB97M-V": 1.02}, "agreement": "The slab's 5 methods with dispersion span 0.13 eV, or 15% of r²SCAN+rVV10's value."}, {"quantity": "energy of the highest saddle, from the reactants apart", "eV": {"r²SCAN+rVV10": 0.67, "HSE06-D3(BJ)": 0.77, "optB88-vdW": 0.76, "rev-vdW-DF2": 0.73, "ωB97M-V": 0.84}, "agreement": "The slab's 5 methods with dispersion agree on the sign, and span 0.17 eV, or 25% of r²SCAN+rVV10's value."}, {"quantity": "reaction energy with all the products on the surface, from the reactants apart", "eV": {"r²SCAN+rVV10": 0.15, "HSE06-D3(BJ)": 0.28, "optB88-vdW": 0.18, "rev-vdW-DF2": 0.21, "ωB97M-V": 0.45}, "agreement": "The slab's 5 methods with dispersion agree on the sign, and span 0.30 eV, or 200% of r²SCAN+rVV10's value."}, {"quantity": "reaction energy with the by-product in the gas, from the reactants apart", "eV": {"r²SCAN+rVV10": 3.06, "HSE06-D3(BJ)": 2.96, "optB88-vdW": 3.12, "rev-vdW-DF2": 3.02, "ωB97M-V": 3.0}, "agreement": "The slab's 5 methods with dispersion agree on the sign, and span 0.16 eV, or 5% of r²SCAN+rVV10's value."}, {"quantity": "the same, with the product in its settled form", "eV": {"r²SCAN+rVV10": 2.76, "HSE06-D3(BJ)": 2.55, "optB88-vdW": 3.05, "rev-vdW-DF2": 3.01, "ωB97M-V": 2.78}, "agreement": "The slab's 5 methods with dispersion agree on the sign, and span 0.50 eV, or 18% of r²SCAN+rVV10's value."}, {"quantity": "desorption energy of the by-product, which includes the surface's relaxation afterwards, with no barrier searched for", "eV": {"r²SCAN+rVV10": 2.91, "HSE06-D3(BJ)": 2.68, "optB88-vdW": 2.93, "rev-vdW-DF2": 2.81, "ωB97M-V": 2.54}, "agreement": "The slab's 5 methods with dispersion agree on the sign, and span 0.39 eV, or 13% of r²SCAN+rVV10's value."}], "notes": ["Where two minima follow each other on the path, the saddle between them wasn't located. They can differ in conformation or in bonding.", "HSE06-D3(BJ)'s values are less sure, since the program warned of the surface after the step and the settled product (dispersion reference change)."], "states": [{"state": "saddle 2", "is": "a saddle", "energy_eV": 0.67, "lengths_Å": {"H123–C110": 1.14, "Ru105–H122": 1.61, "H122–H123": 2.82, "Ru105–C106": 2.11, "Ru105–C107": 2.1, "Ru105–C110": 2.32, "Ru105–C111": 2.29, "Ru105–C112": 2.29}, "angles_deg": {"H122–H123–C110": 103, "Ru105–C110–H123": 69, "H123–H122–Ru105": 50, "C106–Ru105–H122": 113, "C107–Ru105–H122": 93, "C110–Ru105–H122": 112, "C111–Ru105–H122": 150, "C112–Ru105–H122": 151}, "imaginary_wavenumber_per_cm": 131, "bonded_neighbours_Å": {"Ru105": "H122 1.61, N99 2.08, N55 2.39, C107 2.10, C106 2.11, C112 2.29, C111 2.29, C110 2.32", "C106": "H113 1.08, C107 1.42, C112 1.44, Ru105 2.11", "C107": "C106 1.42, C108 1.49, C110 1.51, Ru105 2.10", "C110": "H119 1.10, H123 1.14, C111 1.50, C107 1.51, Ru105 2.32", "C111": "H120 1.08, C112 1.39, C110 1.50, Ru105 2.29", "C112": "H121 1.08, C111 1.39, C106 1.44, Ru105 2.29", "H122": "Ru105 1.61", "H123": "C110 1.14"}, "bader_charges_e": {"Ru105": 0.78, "C106": -0.09, "C107": -0.09, "C110": -0.05, "C111": -0.13, "C112": -0.08, "H122": -0.26, "H123": 0.04}, "gap_eV": {"r²SCAN+rVV10": 2.29, "HSE06-D3(BJ)": 3.33}, "dipole_e_Å": 0.56}, {"state": "the surface after the step", "is": "a minimum", "lengths_Å": {"Ru105–H122": 1.55}, "bonded_neighbours_Å": {"Ru105": "H122 1.55, N55 2.09, N99 2.11, N72 2.39, Si59 2.30, Si64 2.61", "H122": "Ru105 1.55"}, "bader_charges_e": {"Ru105": 0.39, "H122": -0.16}, "gap_eV": {"r²SCAN+rVV10": 1.35, "HSE06-D3(BJ)": 2.62}, "band_edges_from_the_vacuum_eV": {"r²SCAN+rVV10": {"highest_filled": -3.89, "lowest_empty": -2.54}, "HSE06-D3(BJ)": {"highest_filled": -4.65, "lowest_empty": -2.03}}, "dipole_e_Å": 0.34, "other_bonds_since_the_reactants": "Si59–Ru105 and N72–Ru105 formed"}, {"state": "the settled product", "bonded_neighbours_Å": {"Ru105": "H122 1.62, N99 2.04, N72 2.29, N55 2.29, Si59 2.45", "H122": "Ru105 1.62"}, "bader_charges_e": {"Ru105": 0.64, "H122": -0.29}, "moments_muB": {"cell": 2.0, "Ru105": 1.74, "N99": 0.12}, "gap_eV": {"r²SCAN+rVV10": 1.5, "HSE06-D3(BJ)": 3.02}, "dipole_e_Å": -0.02}, {"state": "the products together on the surface", "bonded_neighbours_Å": {"Ru105": "H122 1.56, N99 1.94, C107 2.12, C111 2.13, C106 2.17, C112 2.17, C110 2.48", "C106": "H113 1.08, C107 1.42, C112 1.42, Ru105 2.17", "C107": "C106 1.42, C108 1.50, C110 1.52, Ru105 2.12", "C110": "H123 1.10, H119 1.10, C111 1.51, C107 1.52, Ru105 2.48", "C111": "H120 1.08, C112 1.42, C110 1.51, Ru105 2.13", "C112": "H121 1.08, C111 1.42, C106 1.42, Ru105 2.17", "H122": "Ru105 1.56", "H123": "C110 1.10"}, "bader_charges_e": {"Ru105": 0.72, "C106": -0.1, "C107": -0.1, "C110": -0.01, "C111": -0.13, "C112": -0.09, "H122": -0.14, "H123": 0.06}, "gap_eV": {"r²SCAN+rVV10": 2.31, "HSE06-D3(BJ)": 3.32}, "dipole_e_Å": 0.55}], "notes_on_the_results": {"doubts": ["H122–H123 parted between intermediate 1 and intermediate 2, where no saddle was located, so the saddles given are those of other parts of the step."]}}], "rates": {"about": "Rates are by transition-state theory, from each named method's energies on r²SCAN+rVV10's structures, with a value for each temperature. The spread is the range of the methods' logarithms. rev-vdW-DF2 and optB88-vdW are close kin, so their agreement shows little. Gases are ideal, with their translation, rigid rotation, symmetry number and spin. Calculated vibrations are r²SCAN+rVV10's harmonic ones, of the whole molecule and of the surface's light atoms that it engages. A small imaginary one counts as real, and any under 50 cm⁻¹ is raised to that. Estimated vibrations come from a rule of ours, which turns a gas's rigid motions into soft vibrations and is fitted to calculated ones, so their prefactors are only typical ones. On 919 calculated states, most of them outside that fit, it misses the free energy's thermal part by 12% on average (about 13-fold in a rate at 280 °C), and by far more with bulky ligands, so it's shifted to match a like calculated state where there is one. Where H₂ meets a precursor's fragment, the estimate for a top or an added product is instead the median of the like calculated ones, which misses those by 7% on average. Every site is taken to cover 0.2 nm², to match the calculated one, to ignore its neighbours and to trap each molecule that strikes it while it's empty. Desorption follows from that by detailed balance. “At once” marks a constant over kT/h, about 10¹³ s⁻¹, where this theory fails and no spread is given. A reaction's rate is how fast an unreacted site is converted for good, if that were its only reaction. A product can fall back until its by-product leaves, or until a further step uses it up, which is assumed to take a second. Only the time that a site spends unreacted is counted, so a rate can exceed that step's. The rate includes the wait for a molecule, so it can't exceed the collisions, and methods that all reach that limit may still differ on the barrier. Tunnelling, other conformers and a weakly bound molecule's free gliding are left out, so the spread isn't the whole error. These are single steps on an ideal face, and not rates of growth.", "celsius": [150, 250, 350, 450], "gas_pressure_Pa": 10, "log10_collisions_with_a_site_per_second": [5.3, 5.2, 5.2, 5.1], "the_whole_molecule": {"vibrations": "calculated", "entropy_of_adsorption_J_per_mol_K_at_250_C_and_1_bar": -122, "desorption": {"log10_rate_constant_per_second": {"r²SCAN+rVV10": ["at once", "at once", "at once", "at once"], "rev-vdW-DF2": ["at once", "at once", "at once", "at once"], "optB88-vdW": ["at once", "at once", "at once", "at once"], "HSE06-D3(BJ)": ["at once", "at once", "at once", "at once"], "ωB97M-V": ["at once", "at once", "at once", "at once"]}}, "log10_share_of_sites_taken_if_it_did_not_react": {"r²SCAN+rVV10": [-8.6, -8.9, -9.2, -9.3], "rev-vdW-DF2": [-9.4, -9.6, -9.7, -9.8], "optB88-vdW": [-9.6, -9.7, -9.8, -9.9], "HSE06-D3(BJ)": [-8.7, -9.0, -9.3, -9.4], "ωB97M-V": [-9.1, -9.3, -9.5, -9.6], "spread": [1.0, 0.8, 0.6, 0.6]}}, "reactions": [{"equation": "Ru(EtCp)* + H₂ → RuH(EtCp)* + H*, with that H on an atom that held the fragment", "note": "An approximate top stands in for its transition state, so its rate is rough. By r²SCAN+rVV10 at 150 °C its product mostly falls back, so its rate rests on the assumed further step, and would be higher if that is quicker.", "vibrations": "calculated", "over_its_transition_state_from_the_bound_molecule": {"log10_prefactor_per_second_at_250_C": 12.9, "arrhenius_activation_energy_eV_at_250_C": {"r²SCAN+rVV10": 0.89, "rev-vdW-DF2": 0.95, "optB88-vdW": 0.99, "HSE06-D3(BJ)": 0.78, "ωB97M-V": 0.84}, "log10_rate_constant_per_second": {"r²SCAN+rVV10": [2.4, 4.4, 5.8, 6.8], "rev-vdW-DF2": [1.7, 3.8, 5.3, 6.3], "optB88-vdW": [1.2, 3.4, 5.0, 6.1], "HSE06-D3(BJ)": [3.7, 5.5, 6.7, 7.5], "ωB97M-V": [2.9, 4.9, 6.2, 7.1], "spread": [2.5, 2.1, 1.7, 1.4]}}, "log10_reverse_rate_constant_per_second": {"r²SCAN+rVV10": [3.3, 5.2, 6.5, 7.5], "rev-vdW-DF2": [3.3, 5.2, 6.6, 7.5], "optB88-vdW": [3.0, 5.0, 6.3, 7.3], "HSE06-D3(BJ)": [3.6, 5.5, 6.7, 7.7], "ωB97M-V": [2.1, 4.3, 5.8, 6.9], "spread": [1.5, 1.2, 0.9, 0.8]}, "log10_rate_of_first_reaching_its_product_per_site_per_second": {"r²SCAN+rVV10": [-6.2, -4.5, -3.4, -2.6], "rev-vdW-DF2": [-7.7, -5.8, -4.4, -3.5], "optB88-vdW": [-8.4, -6.3, -4.9, -3.8], "HSE06-D3(BJ)": [-5.0, -3.6, -2.6, -1.9], "ωB97M-V": [-6.1, -4.5, -3.3, -2.5], "spread": [3.4, 2.7, 2.3, 1.9]}, "log10_rate_per_site_per_second_if_it_were_the_only_reaction": {"r²SCAN+rVV10": [-9.5, -9.8, -9.9, -10.1], "rev-vdW-DF2": [-11.0, -11.0, -11.0, -11.0], "optB88-vdW": [-11.4, -11.3, -11.2, -11.2], "HSE06-D3(BJ)": [-8.6, -9.0, -9.3, -9.6], "ωB97M-V": [-8.2, -8.8, -9.1, -9.4], "spread": [3.2, 2.5, 2.1, 1.8]}}, {"equation": "Ru(EtCp)* + H₂ → RuH* + EtCpH", "note": "By r²SCAN+rVV10 at 150 °C its product mostly falls back, so its rate rests on the assumed further step, and would be higher if that is quicker.", "vibrations": "calculated and estimated", "over_its_transition_state_from_the_bound_molecule": {"log10_prefactor_per_second_at_250_C": 12.9, "log10_rate_constant_per_second": {"r²SCAN+rVV10": [2.7, 4.6, 6.0, 7.0], "rev-vdW-DF2": [2.7, 4.6, 6.0, 7.0], "optB88-vdW": [2.6, 4.6, 5.9, 6.9], "HSE06-D3(BJ)": [1.6, 3.7, 5.2, 6.3], "ωB97M-V": [1.1, 3.4, 4.9, 6.0], "spread": [1.6, 1.2, 1.1, 1.0]}}, "log10_rate_per_site_per_second_if_it_were_the_only_reaction": {"r²SCAN+rVV10": [-14.2, -13.5, -13.1, -12.7], "rev-vdW-DF2": [-14.9, -14.1, -13.6, -12.8], "optB88-vdW": [-14.6, -13.9, -13.4, -13.0], "HSE06-D3(BJ)": [-15.8, -14.8, -14.2, -12.6], "ωB97M-V": [-17.9, -16.5, -15.5, -12.8], "spread": [3.7, 3.0, 2.4, 0.4]}}]}, "notes_on_the_results": {"doubts": ["The face has rearranged under the bound molecule, in that 1 of its Ru–N bonds parted. The binding includes that, and no barrier to it was searched for.", "D3's coefficients for Ru switch near these structures, by a step of about 0.13 eV for each such atom, so HSE06-D3(BJ)'s values are less sure."]}, "run_times": ["r²SCAN+rVV10 relaxation, with the learned potential PET-MAD choosing the steps, 16 runs (106 to 123 atoms): 42 to 640 s each on 16 vCPUs (AMD EPYC, Intel Xeon).", "r²SCAN+rVV10 single point, with a search for lower electronic states, 26 runs (106 to 123 atoms): 62 to 265 s each on 16 vCPUs (AMD EPYC, Intel Xeon).", "r²SCAN+rVV10 relaxation of a molecule in the DFT code, with the learned potential PET-MAD choosing the steps, 2 runs (2 to 17 atoms): 15 to 38 s each on 8 vCPUs (AMD EPYC, Intel Xeon).", "r²SCAN+rVV10 single point of a molecule in the DFT code, with a search for lower electronic states, 2 runs (2 to 17 atoms): 15 to 73 s each on 8 vCPUs (AMD EPYC, Intel Xeon).", "search for the step's paths with the learned potential PET-MAD and D3(BJ), 2 runs (123 atoms): 3,150 to 4,021 s each on 16 vCPUs (Intel Xeon).", "first guesses at the step's saddles with the learned potential PET-MAD and D3(BJ), 2 runs (123 atoms): 318 to 397 s each on 16 vCPUs (Intel Xeon).", "searches for saddles and their ends with a learned potential, and not DFT, 6 runs (123 atoms): 14 to 474 s each on one shared H100.", "turning groups about their bonds, with no energies, 2 runs: 3 s each on 4 vCPUs (AMD EPYC, Intel Xeon).", "checks of the proposed structures with the learned potential PET-MAD and D3(BJ), 2 runs (123 atoms): 400 to 431 s each on 8 vCPUs (Intel Xeon).", "r²SCAN+rVV10 search for saddles and their ends in the DFT code, with the learned potential PET-MAD choosing the steps, 2 runs (123 atoms): 595 to 1,446 s each on 32 vCPUs (AMD EPYC, Intel Xeon).", "anneals by molecular dynamics, and relaxations with a learned potential, and not DFT, 2 runs (106 to 123 atoms): 50 to 73 s each on one shared H100.", "rev-vdW-DF2 single point of a molecule in the DFT code, with a search for lower electronic states, 2 runs (2 to 17 atoms): 9 to 36 s each on 8 vCPUs (AMD EPYC, Intel Xeon).", "optB88-vdW single point of a molecule in the DFT code, with a search for lower electronic states, 2 runs (2 to 17 atoms): 10 to 36 s each on 8 vCPUs (AMD EPYC, Intel Xeon).", "HSE06-D3(BJ) single point of a molecule in the DFT code, with a search for lower electronic states, 2 runs (2 to 17 atoms): 16 to 31 s each on 8 vCPUs (Intel Xeon).", "ωB97M-V single point of a molecule in the DFT code, with a search for lower electronic states, 2 runs (2 to 17 atoms): 22 to 125 s each on 8 vCPUs (AMD EPYC, Intel Xeon).", "rev-vdW-DF2 single point, with a search for lower electronic states, 5 runs (106 to 123 atoms): 31 to 245 s each on 16 vCPUs (AMD EPYC, Intel Xeon).", "optB88-vdW single point, with a search for lower electronic states, 5 runs (106 to 123 atoms): 31 to 93 s each on 16 vCPUs (AMD EPYC, Intel Xeon).", "HSE06-D3(BJ) single point, with a search for lower electronic states, 5 runs (106 to 123 atoms): 120 to 356 s each on 16 vCPUs (AMD EPYC, Intel Xeon).", "ωB97M-V single point, with a search for lower electronic states, 5 runs (106 to 123 atoms): 388 to 1,351 s each on 16 vCPUs (AMD EPYC, Intel Xeon).", "rev-vdW-DF2 single points on 3 structures in the DFT code, with a search for lower electronic states (123 atoms): 252 s on 16 vCPUs (Intel Xeon).", "optB88-vdW single points on 3 structures in the DFT code, with a search for lower electronic states (123 atoms): 79 s on 16 vCPUs (AMD EPYC).", "HSE06-D3(BJ) single points on 3 structures in the DFT code, with a search for lower electronic states (123 atoms): 523 s on 16 vCPUs (AMD EPYC).", "ωB97M-V single points on 3 structures in the DFT code, with a search for lower electronic states (123 atoms): 2,028 s on 16 vCPUs (AMD EPYC).", "rev-vdW-DF2 single points on 5 structures in the DFT code, with a search for lower electronic states (123 atoms): 466 s on 16 vCPUs (Intel Xeon).", "optB88-vdW single points on 5 structures in the DFT code, with a search for lower electronic states (123 atoms): 158 s on 16 vCPUs (AMD EPYC).", "HSE06-D3(BJ) single points on 5 structures in the DFT code, with a search for lower electronic states (123 atoms): 639 s on 16 vCPUs (AMD EPYC).", "ωB97M-V single points on 5 structures in the DFT code, with a search for lower electronic states (123 atoms): 4,132 s on 16 vCPUs (AMD EPYC).", "r²SCAN+rVV10 force constants by finite differences in the DFT code, 10 runs (121 to 123 atoms): 75 to 417 s each on 16 vCPUs (AMD EPYC).", "r²SCAN+rVV10 force constants by finite differences in the DFT code (2 atoms): 29 s on 8 vCPUs (AMD EPYC)."]}